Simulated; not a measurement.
{"formula": "In2Ti2O7", "space_group": "C2/m", "property": "point defect", "of": {"defect": "Nb on Ti's site"}, "method": {"name": "DD-RSH-CAM supercell at one k-point, with the atoms held where r²SCAN left them after a search in PBEsol, and corrected for its size", "program": "VASP 6.6.1, with our DFT code for the band gap and the permittivities, and pydefect 0.10.1 for the correction", "known_error": "Seventeen donors' levels were 0.19 eV from measured ones on average, but the six deeper than 0.1 eV were 0.4 off and the worst 1.7."}, "notes": ["Charges from +1 to −1 were calculated, in a supercell of 66 atoms whose images lie 10.4 Å apart. There, at one mean-value k-point, away from Γ, VASP relaxed eleven defect structures with PBEsol, and then, with r²SCAN, the best at each charge that the defect held. A relaxation stops, often at its first step in the second functional, once it is predicted to gain under 4 meV more in the first or 8 meV in the second, and that gain is counted. One that runs out of steps may have up to 50 meV left. The size correction (after Kumagai and Oba) uses a static permittivity of 10.6 to 18.1 by axis.", "Only the nearest neighbours are listed, so longer bonds may be left out.", "The remaining notes are on the crystal's structure and ground state.", "In a wide-gap oxide of Ti, V, Nb, Ta, Mo or W, the gap in r²SCAN is typically 0 to 15% below the measured edge of absorption, by our tests."], "caution": "Some of these results are doubtful; see the notes after them.", "structure": {"cell": {"a": 6.493, "b": 9.064, "c": 5.208, "beta": 100.72}, "sites": [["In", "4g", 0, 0.3117, 0], ["Ti", "4i", 0.2501, 0, 0.3994], ["O", "2c", 0, 0, 0.5], ["O", "4i", 0.429, 0, 0.7271], ["O", "8j", 0.2322, 0.1699, 0.2062]], "relaxed_in": "r²SCAN", "starting_structure": "a calculated one, made by putting other elements into a structure from the Materials Project or the Crystallography Open Database and relaxing it with the learned potential PET-OMat"}, "values": {"host_band_gap_eV": 6.15, "stable_charges": [1, 0], "further_charges_may_be_stable": true, "transition_levels": [{"charges": "+1/0", "above_valence_band_eV": 5.08, "below_conduction_band_eV": 1.07}]}, "ground_state": {"method": "r²SCAN", "program": "our DFT code", "energy_above_hull_meV_per_atom": 33, "magnetic_order": "none"}, "notes_on_the_results": {"notes": ["VASP then ran DD-RSH-CAM on three of the defect's structures and on the perfect cell, with the atoms held. Those are the states that were stable in r²SCAN or might become so, with any other spin that lay lowest in PBEsol but that neither of the two could hold, and the hybrid hasn't tested any other charge. The valence-band top is the perfect cell's highest level, moved by r²SCAN's step from its k-point to the true top, and the gap of 6.1 eV is DD-RSH-CAM's by our DFT code. DD-RSH-CAM's share of exact exchange falls from 100% at short range to 24% at long range, which is the inverse of the crystal's electronic permittivity, and is half way between at 0.4 Å. Where a band edge is made of d levels whose shell isn't full, DD-RSH-CAM's gap can be far too wide: by 1 to 3 eV in the monoxides from MnO to NiO (Liu et al., 2020, J. Phys.: Condens. Matter 32, 015502). In our tests it is 0.7 eV too wide in TiO₂, whose shell is empty, and in LiCoO₂, whose cobalt has no moment, it is 6.5 eV where HSE06 gives 4.2.", "As the Fermi level rises through the gap, the defect's charge goes from +1 to 0. (+1/0) lies 5.08 eV above the valence-band top and 1.07 eV below the conduction-band bottom. No negative state was found to be stable in the gap (but no starting structure put a second electron into the first one's distortion).", "Counting from the valence-band top, the study from r²SCAN's energies, in HSE06's gap of 4.9 eV, has (+1/0) at 3.99 eV. That puts (+1/0) 0.87 eV below HSE06's conduction-band bottom. That study's energy at a charge of 0 isn't plain r²SCAN's, whose self-interaction tends to spread a carrier. The trapped electron's energy is taken from its orbital, as calculated in the same structure without that carrier.", "At a charge of +1, it has 4 O at 1.84 to 1.91 Å, where Ti had 4 O at 1.80 to 1.88 Å. At a charge of 0, with one unpaired electron and 75% of the atoms' spin on one Nb, it has 5 O at 1.89 to 2.29 Å, where Ti had 5 O at 1.80 to 2.30 Å.", "At a charge of 0, DD-RSH-CAM leaves a force of 1.4 eV/Å, net of any in the perfect cell, on an atom, so that state might gain up to some tenths of an eV by relaxing. With self-interaction taken out, the study in r²SCAN traps an electron 0.87 eV from the conduction-band bottom, at a charge of 0. Methods can differ by half an eV or more on such a carrier, even on one structure.", "Where Nb has a partly filled d or f shell, its levels are less sure, since its structures and spins come from semilocal functionals, and a hybrid too can misplace such a shell. At a charge of −1 the extra electrons spread widely from each of the search's usual starting structures that settled in PBEsol, whose conduction band lies too low. So four distorted starting structures were relaxed again at a k-point where that band lies 0.09 eV higher. None gave a settled structure with those electrons localised in the gap. A DX centre isn't ruled out."]}, "run_times": {"this_property": ["Our DFT code, r²SCAN DFPT permittivity and Born charges with their ground state (11 atoms, 64 k-points, further k-points of its own for the field's response): 13 s on 16 vCPUs (Intel Xeon).", "Our DFT code, RPA@r²SCAN dielectric matrix at one q-point with its ground state (11 atoms, 3 k-points, 628 empty bands, 150 eV screening cutoff): 12 s on 16 vCPUs (AMD EPYC).", "Our DFT code, DD-RSH-CAM single point (11 atoms, 36 k-points): 25 s on 16 vCPUs (AMD EPYC).", "Our DFT code, DD-RSH-CAM's screened stand-in single point with band energies (11 atoms, 36 k-points, bands at 5 k-points): 57 s on 16 vCPUs (AMD EPYC).", "Our DFT code, r²SCAN single point (11 atoms, 64 k-points): 7 s on 4 vCPUs (AMD EPYC).", "Our DFT code, HSE06 single point with band energies (11 atoms, 36 k-points, bands at 5 k-points): 35 s on 16 vCPUs (AMD EPYC).", "Our DFT code, r²SCAN single point with band energies (11 atoms, 144 k-points, bands at 4 k-points): 9 s on 4 vCPUs (AMD EPYC).", "Our DFT code, r²SCAN DFPT Γ-point phonons, permittivity and Born charges with their ground state (11 atoms, 64 k-points, further k-points of its own for the field's response): 20 s on 16 vCPUs (AMD EPYC).", "pydefect, finite-size charge corrections, 18 runs: 2 to 3 s each on 4 vCPUs, summing to 40 s.", "Its runs, timed or not, include those on the perfect crystal, and the semilocal search for the defect's structures."]}}